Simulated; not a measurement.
{"formula": "Ba3Pd2Zn4", "space_group": "C2/m", "property": "optical response and colour of a metal", "method": {"name": "r²SCAN", "program": "dft", "known_error": "In our tests on 21 metals, its reflectance near 633 nm missed the measured one by 4 percentage points in the median, but by 19 to 28 in copper, TiN and AuAl₂, and in an earlier test by 38 in VN."}, "notes": ["The spectrum is that of independent particles, without local fields or spin–orbit coupling. The free electrons' damping isn't calculated, but taken as 0.1 eV. The transitions between bands are smeared by 0.1 eV, and their lifetimes, which would smooth peaks and dips, are left out.", "A reflectance is a flat surface's at normal incidence, and the colour is that of its mirror reflection in daylight. They and ε are means over polarisations. The film is free-standing and has that mean ε, and the sunlight is AM1.5G. The sphere is far smaller than the wavelength, and a value for a range is a mean over photon energy.", "The lowest plasmon is taken as the first energy at which ε₁ rises through zero with an ε₂ under 2, or under 5 if that zero is sharp. The strongest peak of energy loss can lie far higher."], "structure": {"cell": {"a": 12.169, "b": 4.474, "c": 9.132, "beta": 100.37}, "sites": [["Ba", "2a", 0, 0, 0], ["Ba", "4i", 0.3315, 0, 0.3404], ["Pd", "4i", 0.3883, 0, 0.7243], ["Zn", "4i", 0.0536, 0, 0.3802], ["Zn", "4i", 0.2772, 0, 0.9401]], "relaxed_in": "r²SCAN", "starting_structure": "a calculated one from the Alexandria database"}, "values": {"unscreened_plasma_energy_of_free_electrons_eV": 3.76, "least_unscreened_plasma_energy_over_polarisations_eV": 3.11, "polarisation_of_plasmon_and_onset": "in the direction in which the crystal conducts best", "lowest_plasmon_eV": 6.49, "interband_onset_eV": null, "reflectance_percent": {"450 nm": 48, "550 nm": 58, "633 nm": 62, "650 nm": 62}, "permittivity_at_633_nm": {"ε1": -8.8, "ε2": 12}, "interband_ε2": {"0.5 eV": 55, "0.75 eV": 33, "1 eV": 27, "1.25 eV": 23, "1.5 eV": 19, "2 eV": 11, "3 eV": 6.4, "5 eV": 2.5}, "plasmonic_quality_−ε1/ε2_at_633_nm": 0.76, "colour_CIELAB": {"L*": 81, "a*": 0, "b*": 9, "C*": 9}, "sunlight_absorbed_by_an_opaque_piece_percent": 38, "daylight_through_a_10_nm_film_percent": 42, "width_of_hyperbolic_range_eV": 0.0, "absorption_of_a_small_sphere_in_water_um2_per_um3": {"400 to 700 nm": 30, "700 to 1350 nm": 7.0}, "mean_interband_ε2_from_800_to_2500_nm": 29}, "ground_state": {"method": "r²SCAN", "program": "dft", "energy_above_hull_meV_per_atom": 33, "magnetic_order": "none"}, "notes_on_the_results": {"notes": ["The free electrons' plasma energy is 3.76 eV (4.1 at 32° from c, 4.0 along b and 3.1 at 43° from a). The plasmon is given for light polarised in the direction in which the crystal conducts best. With the transitions between bands, the lowest plasmon lies at 6.49 eV, where that polarisation's ε₁ rises through zero and ε₂, with the free electrons' part, is 1.8.", "Up to 8 eV, the mean ε₂ of the transitions between bands has a local peak of 3.3 at 5.5 eV. For light polarised in the direction in which the crystal conducts best, the ε₂ of the transitions between bands is already over 1 at 0.3 eV, the lowest energy that is looked at, so no onset is given. A clear window, in which it stays under 1 just above the plasmon, is looked for only where the plasmon lies under 5 eV.", "At 633 nm, by axis, ε is −12 + 11i at 32° from c, −12 + 16i along b and −2.3 + 8.0i at 43° from a. Depending on the polarisation, the reflectance runs from 46 to 71%, a contrast of 25 points.", "Between 0.5 and 5 eV, a small sphere of it in water absorbs with its most prominent peak at 4.87 eV, where its cross-section for each volume is 121 μm² per μm³ and ε is −2.0 + 2.1i for the polarisation that absorbs most. The sphere's plasmon needs ε₁ near −3.5 and a small ε₂.", "From 4.37 eV to 5.51 eV, ε₁ is negative for one polarisation and positive for another, and that is the widest of several such stretches. But to count as hyperbolic it has to be larger in size than ε₂ in both, and no such range is 0.05 eV wide. Within that stretch it comes nearest at 5.20 eV, where ε is −1.2 + 1.7i along b and 2.2 + 3.6i at 38° from a."]}, "run_times": {"this_property": ["r²SCAN single point with independent-particle optics (9 atoms, 240 k-points, 151 bands, k·p interpolation between the k-points): 3.3 min on 4 vCPUs (AMD EPYC)."]}}